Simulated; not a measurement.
{"formula": "La2Si2O7", "space_group": "P1", "property": "point defect", "of": {"defect": "interstitial Si"}, "method": {"name": "r²SCAN supercell at one k-point, searched from several starting structures in PBEsol, relaxed in VASP, given its energies by single points in our DFT code, corrected for its size, and set against HSE06's band edges", "program": "VASP 6.6.1 for the supercells' structures, with our DFT code for their energies, our DFT code for the band edges and the permittivity, and pydefect 0.10.1 for the correction", "known_error": "This sort of defect wasn't checked systematically, but donors' levels deeper than 0.1 eV were 0.4 eV from measured ones on average, and anion vacancies' 0.6 eV; formation energies were 0.5 eV off for Schottky and Frenkel pairs, nearly all in halides, and a like calculation of neutral oxygen vacancies was 0.8 eV off. All those tests but the oxygen vacancies' had VASP's energies for the supercells, and not our DFT code's. The cells weren't relaxed again in our DFT code, which would usually change the energies only slightly. A capture's relaxation and emission peak are more sensitive to that."}, "notes": ["Charges from +4 to 0 were calculated, in a supercell of 66 atoms whose images lie 9.6 Å apart. There, at one mean-value k-point, away from Γ, VASP relaxed 19 defect structures with PBEsol, and then, with r²SCAN, the best at each charge that the defect held. A relaxation stops, often at its first step in the second functional, once it is predicted to gain under 4 meV more in the first or 8 meV in the second, and that gain is counted. One that runs out of steps may have up to 50 meV left. The size correction (after Kumagai and Oba) uses a static permittivity of 11.5 to 14.9 by axis.", "The remaining notes are on the crystal's structure and ground state.", "The gap in r²SCAN is typically 20 to 30% too narrow, by our tests."], "caution": "Some of these results are doubtful; see the notes after them.", "structure": {"cell": {"a": 6.768, "b": 6.952, "c": 6.988, "alpha": 63.68, "beta": 88.03, "gamma": 88.82}, "sites": [["La", "1a", 0, 0, 0], ["La", "1a", 0.0624, 0.5271, 0.481], ["La", "1a", 0.3081, 0.003, 0.4921], ["La", "1a", 0.5745, 0.4412, 0.8538], ["Si", "1a", 0.1111, 0.4818, 0.9661], ["Si", "1a", 0.4614, 0.8725, 0.0539], ["Si", "1a", 0.5766, 0.4371, 0.3561], ["Si", "1a", 0.8082, 0.0183, 0.497], ["O", "1a", 0.0267, 0.6077, 0.0987], ["O", "1a", 0.2397, 0.6227, 0.7421], ["O", "1a", 0.2565, 0.2794, 0.0967], ["O", "1a", 0.3138, 0.9631, 0.857], ["O", "1a", 0.3205, 0.8202, 0.2652], ["O", "1a", 0.3667, 0.3552, 0.4779], ["O", "1a", 0.5556, 0.6257, 0.107], ["O", "1a", 0.6385, 0.0407, 0.01], ["O", "1a", 0.6437, 0.8488, 0.6441], ["O", "1a", 0.6755, 0.2317, 0.3233], ["O", "1a", 0.7085, 0.5079, 0.4982], ["O", "1a", 0.9316, 0.3906, 0.874], ["O", "1a", 0.9541, 0.9165, 0.3747], ["O", "1a", 0.9636, 0.1155, 0.6073]], "relaxed_in": "r²SCAN", "starting_structure": "a guess, made by putting other elements into another crystal's structure, and relaxing or resizing it with learned potentials"}, "values": {"host_band_gap_eV": 6.16, "stable_charges": [4, 2, 1, 0], "further_charges_may_be_stable": true, "transition_levels": [{"charges": "+4/+2", "above_valence_band_eV": 3.32, "below_conduction_band_eV": 2.84}, {"charges": "+2/+1", "above_valence_band_eV": 4.61, "below_conduction_band_eV": 1.55}, {"charges": "+1/0", "above_valence_band_eV": 4.65, "below_conduction_band_eV": 1.51}], "formation_energy_with_fermi_level_at_valence_band_top_eV": {"+4": -10.86, "+3": -6.89, "+2": -4.23, "+1": 0.39, "0": 5.04}, "formation_energy_with_fermi_level_in_mid_gap_eV": 1.46, "growth_for_these_energies": {"favours_the_defect": "most", "chemical_potentials_from_elements_at_0_K_eV": {"Si": 0.0}, "in_equilibrium_with": ["elemental Si"]}, "opposite_growth": {"chemical_potentials_from_elements_at_0_K_eV": {"Si": -7.16}, "in_equilibrium_with": ["O₂ gas at 1000 K and 1 bar", "solid La₂SiO₅ from the Materials Project"], "adds_to_formation_energy_eV": 7.16}, "unpaired_electrons": {"+4": 0, "+2": 0, "+1": 1, "0": 0}, "capture_of_a_carrier": {"charge_before": 1, "captures": "hole", "zero_phonon_line_eV": 4.61, "relaxation_energy_eV": 2.07, "mean_phonon_energy_meV": null, "huang_rhys_factor": null, "classical_barrier_to_nonradiative_capture_eV": null, "emission_peak_if_radiative_eV": 2.54, "emission_width_at_300_K_eV": 0.85}}, "ground_state": {"method": "r²SCAN", "program": "our DFT code", "energy_above_hull_meV_per_atom": 18, "magnetic_order": "none"}, "notes_on_the_results": {"notes": ["Aligned by the mean electrostatic potential, HSE06's valence-band top lies 0.78 eV below r²SCAN's, and its conduction-band bottom 0.36 eV above r²SCAN's, whose gap is 5.02 eV with the supercell's settings. Unless it is said below, a deep level stays put while those edges move, so its depth changes by that edge's shift.", "The formation energies and levels are from single points in our DFT code with r²SCAN, at the same k-point, on the structures that VASP relaxed: the perfect cell's and the defect's at charges of +4, +3, +2, +1 and 0. The elements' energies are our DFT code's too, as the chemical potentials are. The structures, the spins, the orbitals that decide which states count and the relaxation that follows a capture are VASP's. So are r²SCAN's own gap and band edges above, and the energy by which the perfect crystal traps a carrier, which therefore compares only roughly with the energies here.", "The level (+4/+2) takes more than one electron at once (negative U), and there the charge +3 lies 0.66 eV higher.", "At a charge of +2, it has 3 O at 1.75 Å. At a charge of +1, with one unpaired electron and 66% of the atoms' spin on one Si and one La, it has 2 O at 1.69 to 1.75 Å, and one O atom has moved 1.2 Å off its site. At a charge of +4, it has 4 O at 1.57 to 1.72 Å, and one Si atom has moved 1.2 Å away from it. At a charge of 0, it has 2 O at 1.74 to 1.81 Å, and one O atom has moved 1.3 Å away from it.", "At a charge of +1 the defect can capture a hole from the valence-band top, which frees 4.61 eV. The atoms then rearrange, by 30.1 amu^½ Å in mass-weighted distance, and give 2.07 eV to phonons, so the emission peaks at 2.54 eV. Of that relaxation, 0.37 eV is the correction for the cell's size, mostly for the ions' polarisation beyond it. The motion and its forces are only those within the cell. An atom moves by 1.5 Å or more, so that distance is too long if a like site lies nearer. By the forces that set off that motion, the phonons' mean energy is 42 meV, and so the Huang–Rhys factor is 49. That makes the band 0.70 eV wide at half its height in the cold, and 0.85 eV at 300 K. The two states' parabolas cross 0.78 eV up, which is the classical barrier to capture without light. Any error in HSE06's gap passes into these energies. One pair of parabolas doesn't describe so long a move, so the phonons' energy, the Huang–Rhys factor and the barrier can't be trusted. The hole is taken from its band's edge, though by this method it first traps itself in this crystal, by 1.00 eV, which would lower the zero-phonon line by as much. In our tests in GaN, this method's emission peaks were 0.15 to 0.9 eV too low.", "At a charge of +4 at least one starting structure didn't settle, or rearranged the whole cell, and is left out. Much of the conduction-band bottom lies on La, whose 4f levels r²SCAN misplaces, so the defect's levels are less sure than usual. No run was made at a negative charge, since the search stops where PBEsol shows no level of the defect's own for more electrons, so such a state isn't ruled out.", "Where this defect's charge is +4 or +3, an atom has left its site, or a carrier lies some way off, so the defect has no clear centre. The size correction's point charge is then put at whichever of several places, among the defect's parts, makes the correction largest. One point charge describes so extended a defect only roughly, so those energies and their levels are less sure.", "O₂ is taken as no richer than at 1000 K and 1 bar, and all else is at 0 K. With the Fermi level less than 2.71 eV above the valence-band top its energy is below zero, so it would form until it had pushed the Fermi level back.", "The size correction reaches 3.0 eV, so the energy at a charge of +4 and +3 is less sure. The charge +1 is stable by only 0.02 eV, which is within this method's error, so it may not be stable at all. Each charge's spin was chosen at a k-point that splits degenerate levels, and in PBEsol unless another came close there, so a higher one may be the true one. Only its likeliest places were calculated, so a lower one may have been missed. Only the nearest neighbours are listed, so longer bonds may be left out. HSE06 often makes so wide a gap too narrow, by a few tenths of an eV or, in the widest, by over 2 eV, so levels may lie further from one edge or both than is given, and one just inside the true gap may be missed. The edges' error also passes into the formation energies of charged states, and of those with a shallow or localised carrier.", "The remaining notes are on the crystal's structure and ground state.", "The crystal lies 18 meV per atom above another structure of this formula, in space group P4_1."]}, "run_times": {"this_property": ["Our DFT code, r²SCAN single point (22 atoms, 36 k-points): 34 s on 4 vCPUs (Intel Xeon).", "Our DFT code, HSE06 single point with band energies (22 atoms, 3×3×3 k-mesh, bands at 2 k-points): 97 s on 16 vCPUs (AMD EPYC).", "Our DFT code, r²SCAN single point with band energies (22 atoms, 72 k-points, bands at 4 k-points): 18 s on 16 vCPUs (Intel Xeon).", "Our DFT code, r²SCAN DFPT Γ-point phonons, permittivity and Born charges with their ground state (22 atoms, 36 k-points, further k-points of its own for the field's response): 75 s on 16 vCPUs (AMD EPYC).", "pydefect, finite-size charge corrections, 21 runs: 1 to 3 s each on 4 vCPUs, summing to 47 s.", "Our DFT code, r²SCAN single point, 6 runs (1 k-point): from 23 s (66 atoms) to 71 s (67 atoms, spin-polarised, charged cell) on 4 vCPUs (Intel Xeon), summing to 4.5 min.", "Its runs, timed or not, include those on the perfect crystal, and any on an element, but not those behind its hull of competing phases."]}}